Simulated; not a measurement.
{"title": "CCl₄ breaking its C–Cl bond, on bare Ge(100), with buckled dimers (p(2×2))", "sort": "an etchant's dissociation", "process": "chemical etching, by neutral molecules or atoms in a vacuum, with no ions, light or solvent", "equation": "the surface + CCl₄(g) → CCl₃ (on 1 Ge) + Cl (on 1 Ge)", "notation": "A star marks an atom that is bound to the rest of the solid, a dot a dangling bond, and (g) one molecule or atom in the gas.", "surface": "bare Ge(100), with buckled dimers (p(2×2)).", "molecules": ["CCl₄, carbon tetrachloride"], "series": [{"series": "A molecule breaks one of its bonds on a bare surface (the surface: bare Ge(100), with buckled dimers (p(2×2)))", "what_changes": "the etchant", "here": "CCl₄"}, {"series": "A molecule breaks one of its bonds on a bare surface (the etchant: CCl₄)", "what_changes": "the surface and its site", "here": "bare Ge(100), with buckled dimers (p(2×2))"}], "method": {"slab": "The slab was cut from the bulk crystal, with 7 atomic layers and an H-capped back. The lowest 2 layers and their H are held. For this record DFT relaxed all but the 32 held atoms of the slab's 72 (Ge₅₆H₁₆), in a periodic cell of 11.31 by 11.31 Å at 90° (1.28 nm²) that is 27.5 Å high.", "dft": "Plane-wave PAW DFT, with a cutoff of 510 eV (around which the plane waves fade out), a 2×2 mesh of k-points shifted from Γ by 0.5 and 0.5 of a step, Gaussian smearing of 0.01 eV and a dipole correction. Each gas is one molecule in a box, at the same cutoff. Structures were converged on r²SCAN+rVV10's own forces, to 0.03 eV/Å unless a doubt says otherwise, by our optimiser, in which a learned potential only chooses the next point. Each energy is then a single point with a search for lower electronic states, magnetic ones included. The values in HSE06-D3(BJ), rev-vdW-DF2 and RPBE are such single points on r²SCAN+rVV10's structures, and not those methods' own minima or saddles. RPBE has no dispersion term, so can put a state that dispersion binds, as it does a large adsorbed molecule, far too high.", "search": "Paths were searched with the potential PET-MAD (PET-MAD-S 1.6, learned from r²SCAN without spin), with D3(BJ) added. From 8 choices of reacting atoms it relaxed 112 poses with the bonds half made, tried to climb from 16 of them to saddles, and drove the bonds from 10 other starts, and found 25 paths, repeats included. The choices were of these sorts: with only Cl drawn to Ge; with Cl drawn to Ge and C to Ge. 7 of the lowest paths were then tried in DFT. The record gives one that runs downhill from the gas if there is one, and otherwise the lowest, preferring those without side reactions. Each saddle has a negative curvature in DFT, and was followed down on both sides. A lower path, or another reaction altogether, may exist. Any barrier between the gas and the path's start wasn't searched for in DFT. Beside those counts, a second search from 40 new starts, with another learned potential, offered DFT two further paths. The lowest product was sought from poses of the whole gas, and then by 649 relaxations in another learned potential, with the fragments set down at random sites or as in like cases' products. DFT relaxed 4 of the forms that those searches gave. The times that are listed leave out those searches' runs on the potentials.", "zero_point_terms": "They are harmonic, from the vibrations of 10 atoms at and around the reacting bonds, with all the others held.", "warnings": "The optimiser's points go through the program's interface for dynamics, which can warn of a trajectory's energy whenever the search jumps to an unrelated structure. A real change of electronic state at a given structure shows against its single point, and is then listed as a doubt."}, "known_errors": ["This sort of step hasn't been checked against measurements. Where 17 saddles from the same search were set against experiments, mostly for small molecules on silicon and metals, r²SCAN+rVV10's energy from the gas was off by 0.38 eV on average (70% of their mean size), and too low in 16.", "In a random 44 steps with a whole barrier, a harder search from another seed moved that by a mean 0.04 eV (3%), and lowered no highest saddle by over 0.05 eV, but in two it found only a barrier 0.3 or 0.5 eV (5 or 48%) higher. Of eight with a partial or stray path, it lowered one by 1.05 eV (75% of those barriers' mean). Of 11 with no barrier, it gave a saddle in one. ", "Energies are electronic ones, extrapolated to no smearing, with no zero-point, thermal or entropy terms and no spin–orbit coupling. They hold for this slab and coverage, and the slab's size wasn't varied for this case.", "The usual search tries only some starts, at nearby pairs of sites, so for a dissociation it can miss a much easier route, such as an attack from another side or by a farther atom."], "doubts": ["The p(2×2) buckling stands in for the real face's closely related c(4×2)."], "reacting_bonds": {"mechanism_searched": "One C–Cl bond parts. The halves were drawn towards open atoms of the surface, but are free to end anywhere, or to part further.", "site_and_mechanism": "with only Cl drawn to Ge", "bonds_to_break": ["Cl74–C73"], "pairs_that_the_search_drew_together": ["Ge49–Cl74"]}, "outcome": "One saddle was found on the path. The lowest product found with no other bond of the gas parted is another form of CCl₃ (on 1 Ge) + Cl (on 1 Ge).", "values": [{"quantity": "barrier", "definition": "The energy of the saddle less that of the path's start.", "eV": {"r²SCAN+rVV10": 0.16, "HSE06-D3(BJ)": 0.43, "rev-vdW-DF2": 0.11, "RPBE": 0.03}, "agreement": "The slab's 3 methods with dispersion span 0.32 eV, or 200% of r²SCAN+rVV10's value.", "zero_point_term_to_add_eV": {"r²SCAN+rVV10": -0.03}}, {"quantity": "saddle's energy from the gas", "definition": "The energy of the saddle less that of the reactants apart. It's negative where the saddle lies below the gas's level.", "eV": {"r²SCAN+rVV10": -0.31, "HSE06-D3(BJ)": -0.14, "rev-vdW-DF2": -0.3, "RPBE": 0.34}, "agreement": "The slab's 3 methods with dispersion agree on the sign, and span 0.17 eV, or 55% of r²SCAN+rVV10's value. RPBE, without dispersion, has the opposite sign to r²SCAN+rVV10.", "zero_point_term_to_add_eV": {"r²SCAN+rVV10": -0.02}}, {"quantity": "reverse barrier", "definition": "The energy of the saddle less that of the path's end.", "eV": {"r²SCAN+rVV10": 2.61, "HSE06-D3(BJ)": 2.83, "rev-vdW-DF2": 2.22, "RPBE": 2.04}, "agreement": "The slab's 3 methods with dispersion span 0.61 eV, or 23% of r²SCAN+rVV10's value.", "zero_point_term_to_add_eV": {"r²SCAN+rVV10": -0.03}}, {"quantity": "largest rise", "definition": "Each method's own largest rise from one state to a later one, between the reactants and the products, among the states that it calculated. In r²SCAN+rVV10 it's from the path's start to the saddle.", "eV": {"r²SCAN+rVV10": 0.16, "HSE06-D3(BJ)": 0.43, "rev-vdW-DF2": 0.11, "RPBE": 0.34}, "agreement": "The slab's 3 methods with dispersion span 0.32 eV, or 200% of r²SCAN+rVV10's value.", "zero_point_term_to_add_eV": {"r²SCAN+rVV10": -0.03}}, {"quantity": "adsorption energy", "definition": "The energy of the path's start less that of the reactants apart. It's negative where the gas binds, before it reacts. Only places near the reacting sites were searched.", "eV": {"r²SCAN+rVV10": -0.46, "HSE06-D3(BJ)": -0.56, "rev-vdW-DF2": -0.41, "RPBE": 0.31}, "agreement": "The slab's 3 methods with dispersion agree on the sign, and span 0.15 eV, or 33% of r²SCAN+rVV10's value. RPBE, without dispersion, has the opposite sign to r²SCAN+rVV10.", "zero_point_term_to_add_eV": {"r²SCAN+rVV10": 0.01}}, {"quantity": "reaction energy", "definition": "The energy of the path's end less that of the reactants apart. It's negative where the step releases energy. The product is the minimum in which this path ends, and may not be the lowest.", "eV": {"r²SCAN+rVV10": -2.91, "HSE06-D3(BJ)": -2.97, "rev-vdW-DF2": -2.52, "RPBE": -1.7}, "agreement": "The slab's 3 methods with dispersion agree on the sign, and span 0.45 eV, or 15% of r²SCAN+rVV10's value. RPBE, without dispersion, has the same sign as r²SCAN+rVV10.", "zero_point_term_to_add_eV": {"r²SCAN+rVV10": 0.02}}, {"quantity": "reaction energy to the lowest product found", "definition": "The energy of the same bond's splitting, to the lowest product of a separate search over sites and conformers, which a learned potential proposed and DFT relaxed. No path to that product was calculated. This case's series take this value. In it C73 is bonded to Cl76, Cl77, Cl75 and Ge52; Cl74 is bonded to Ge49.", "eV": {"r²SCAN+rVV10": -3.14, "HSE06-D3(BJ)": -3.22, "rev-vdW-DF2": -2.71, "RPBE": -1.89}, "agreement": "The slab's 3 methods with dispersion agree on the sign, and span 0.51 eV, or 16% of r²SCAN+rVV10's value. RPBE, without dispersion, has the same sign as r²SCAN+rVV10."}], "rate_constants": {"about": "log₁₀ of rates in s⁻¹ over one saddle at one site, by harmonic transition-state theory. Each takes its method's energies, and r²SCAN+rVV10's quantum vibrations of the atoms that the zero-point terms cover, with those under 50 cm⁻¹ raised to that. The spread is that of the methods with dispersion. It isn't the whole error, since tunnelling, other paths, anharmonic motion and the other atoms' entropy are left out. None is given where a barrier is too low for the theory, or from a molecule that the method binds by under 3kT. They haven't been checked against measurements, and aren't rates of growth or etching.", "tables": [{"of": "From the gas over the saddle. It's for a free site and an ideal gas at 1 Torr, and holds while adsorbed molecules mostly desorb again. None is given where they would mostly fill the site.", "rates": [{"celsius": 25, "log10_per_second": {"r²SCAN+rVV10": null, "HSE06-D3(BJ)": 3.7, "rev-vdW-DF2": null, "RPBE": -4.3}}, {"celsius": 250, "log10_per_second": {"r²SCAN+rVV10": null, "HSE06-D3(BJ)": 3.2, "rev-vdW-DF2": null, "RPBE": -1.4}}, {"celsius": 600, "log10_per_second": {"r²SCAN+rVV10": 4.0, "HSE06-D3(BJ)": 3.1, "rev-vdW-DF2": 4.0, "RPBE": 0.3}, "spread_in_decades": 0.9}]}, {"of": "From the path's start over the saddle. The molecule can desorb instead, so this doesn't rank gases by how readily they react.", "rates": [{"celsius": 25, "log10_per_second": {"r²SCAN+rVV10": 10.3, "HSE06-D3(BJ)": 5.8, "rev-vdW-DF2": 11.1, "RPBE": null}, "spread_in_decades": 5.3}, {"celsius": 250, "log10_per_second": {"r²SCAN+rVV10": 11.4, "HSE06-D3(BJ)": 8.9, "rev-vdW-DF2": 11.9, "RPBE": null}, "spread_in_decades": 3.0}, {"celsius": 600, "log10_per_second": {"r²SCAN+rVV10": 12.0, "HSE06-D3(BJ)": 10.5, "rev-vdW-DF2": 12.3, "RPBE": null}, "spread_in_decades": 1.8}]}, {"of": "Backwards from the path's end over the saddle.", "rates": [{"celsius": 25, "log10_per_second": {"r²SCAN+rVV10": -30.4, "HSE06-D3(BJ)": -34.2, "rev-vdW-DF2": -23.9, "RPBE": -20.8}, "spread_in_decades": 10.3}, {"celsius": 250, "log10_per_second": {"r²SCAN+rVV10": -11.5, "HSE06-D3(BJ)": -13.7, "rev-vdW-DF2": -7.8, "RPBE": -6.0}, "spread_in_decades": 5.9}, {"celsius": 600, "log10_per_second": {"r²SCAN+rVV10": -1.4, "HSE06-D3(BJ)": -2.7, "rev-vdW-DF2": 0.8, "RPBE": 1.9}, "spread_in_decades": 3.5}]}]}, "notes": ["In the potential, 1 of the 25 paths that were found reached the product with no saddle.", "HSE06-D3(BJ)'s values are less sure, since the program warned of the path's start (dispersion reference change)."], "states": {"about": "All of these are r²SCAN+rVV10's, unless a key names another method. An atom's number is its place in the cell, and a bonded neighbour is any atom within about 1.3 times the sum of the covalent radii, which at a saddle can be a mere contact. Energies count from the surface before the step, with any arriving gas far away. An imaginary wavenumber is from DFT's curvature along a direction that the optimiser's model gave, so its size is a lower limit. Bader's charges are left out where their basins were doubtful, and on a slab with covalent bonds between like atoms, where their signs can mislead. Löwdin's are on another scale, and are too positive by the electrons that their orbitals miss, as their mean shows. Atoms' moments are Hirshfeld's. A slab's gap and edges are those of the whole thin slab at its k-points, surface states and underside included, so they aren't the material's own. Those points omit Γ, so they can overstate even the slab's gap, and serve only to compare states. Where a molecule has no bound empty level, its LUMO is a state of its box. The dipole is the whole cell's, and is positive where its positive end is on top.", "in_order": [{"state": "the surface before the step", "is": "a minimum", "bonded_neighbours_Å": {"Ge49": "Ge42 2.44, Ge41 2.44, Ge52 2.53"}, "loewdin_charges_e": {"Ge49": 0.2, "mean of all atoms": 0.03}, "gap_eV": {"r²SCAN+rVV10": 0.42, "HSE06-D3(BJ)": 0.76}, "band_edges_from_the_vacuum_eV": {"r²SCAN+rVV10": {"highest_filled": -5.0, "lowest_empty": -4.58}, "HSE06-D3(BJ)": {"highest_filled": -5.1, "lowest_empty": -4.34}}, "dipole_e_Å": -0.15}, {"state": "the arriving gas", "is": "a molecule of CCl₄", "lengths_Å": {"Cl74–C73": 1.77}, "bonded_neighbours_Å": {"C73": "Cl75 1.77, Cl76 1.77, Cl74 1.77, Cl77 1.77", "Cl74": "C73 1.77"}, "loewdin_charges_e": {"C73": 0.1, "Cl74": 0.04, "mean of all atoms": 0.05}, "homo_lumo_gap_eV": {"r²SCAN+rVV10": 5.31, "HSE06-D3(BJ)": 6.55}}, {"state": "the path's start", "is": "a minimum", "energy_eV": -0.46, "lengths_Å": {"Cl74–C73": 1.81, "Ge49–Cl74": 2.97}, "bonded_neighbours_Å": {"Ge49": "Ge41 2.45, Ge42 2.45, Ge52 2.56", "C73": "Cl77 1.76, Cl76 1.76, Cl75 1.77, Cl74 1.81", "Cl74": "C73 1.81"}, "loewdin_charges_e": {"Ge49": 0.2, "C73": 0.09, "Cl74": 0.09, "mean of all atoms": 0.03}, "gap_eV": {"r²SCAN+rVV10": 0.46, "HSE06-D3(BJ)": 0.81}, "dipole_e_Å": 0.05}, {"state": "the saddle", "is": "a saddle", "energy_eV": -0.31, "lengths_Å": {"Cl74–C73": 2.28, "Ge49–Cl74": 2.32}, "imaginary_wavenumber_per_cm": 224, "bonded_neighbours_Å": {"Ge49": "Cl74 2.32, Ge41 2.46, Ge42 2.52, Ge52 2.59", "C73": "Cl77 1.71, Cl75 1.72, Cl76 1.72", "Cl74": "Ge49 2.32"}, "loewdin_charges_e": {"Ge49": 0.22, "C73": 0.01, "Cl74": -0.09, "mean of all atoms": 0.03}, "moments_muB": {"cell": 0.0, "C73": 0.16}, "gap_eV": {"r²SCAN+rVV10": 0.2, "HSE06-D3(BJ)": 0.41}, "dipole_e_Å": 0.1}, {"state": "the path's end", "is": "a minimum", "energy_eV": -2.91, "lengths_Å": {"Cl74–C73": 4.37, "Ge49–Cl74": 2.2}, "bonded_neighbours_Å": {"Ge49": "Cl74 2.20, Ge42 2.46, Ge41 2.46, Ge52 2.59", "C73": "Cl76 1.78, Cl77 1.78, Cl75 1.79, Ge56 2.02", "Cl74": "Ge49 2.20"}, "loewdin_charges_e": {"Ge49": 0.29, "C73": -0.11, "Cl74": -0.28, "mean of all atoms": 0.03}, "gap_eV": {"r²SCAN+rVV10": 0.54, "HSE06-D3(BJ)": 0.88}, "dipole_e_Å": -0.45, "other_bonds_since_the_reactants": "Ge56–C73 formed"}]}, "structures": {"about": "Positions in Å of the reacting groups and the atoms that hold them, with the vacuum along +z. The minima and saddles are r²SCAN+rVV10's. The slab is periodic in its plane, so two bonded atoms may be printed a cell apart.", "the path's start": "Ge41 4.19 4.08 14.06; Ge42 7.22 7.08 14.00; Ge49 6.31 4.97 14.88; Ge52 8.05 3.28 15.70; Ge56 3.25 2.35 15.65; C73 4.31 5.78 18.24; Cl74 5.51 6.64 17.19; Cl75 2.78 5.64 17.36; Cl76 4.08 6.73 19.71; Cl77 4.95 4.18 18.62", "the saddle": "Ge41 4.24 4.10 14.01; Ge42 7.28 7.12 14.00; Ge49 6.28 5.05 15.02; Ge52 8.05 3.30 15.74; Ge56 3.28 2.42 15.63; C73 4.44 5.52 18.57; Cl74 5.53 6.39 16.76; Cl75 2.79 5.54 18.09; Cl76 4.84 6.63 19.82; Cl77 5.13 3.96 18.73", "the path's end": "Ge41 4.31 4.24 14.03; Ge42 7.20 7.03 14.04; Ge49 6.27 5.10 15.26; Ge52 8.02 3.26 15.76; Ge56 3.33 2.26 15.09; C73 3.03 2.42 17.08; Cl74 5.57 5.98 17.16; Cl75 2.21 0.96 17.70; Cl76 2.05 3.86 17.43; Cl77 4.62 2.56 17.88"}, "run_times": ["search for the step's paths with the learned potential PET-MAD and D3(BJ) (77 atoms): 1,554 s on 16 vCPUs (Intel Xeon).", "starts for a second search with the learned potential PET-MAD and D3(BJ) (77 atoms): 244 s on 8 vCPUs (AMD EPYC).", "searches for saddles and their ends with a learned potential, and not DFT (77 atoms): 51 s on one shared H100.", "single points on a second search's paths with the learned potential PET-MAD and D3(BJ) (77 atoms): 27 s on 4 vCPUs (AMD EPYC).", "r²SCAN+rVV10 relaxation, with the learned potential PET-MAD choosing the steps, 8 runs (72 to 77 atoms): 45 to 325 s each on 16 vCPUs (AMD EPYC, AMD EPYC 9755, Intel Xeon, Intel Xeon 6975P-C).", "r²SCAN+rVV10 single point, with a search for lower electronic states, 14 runs (72 to 77 atoms): 136 to 468 s each on 16 vCPUs (AMD EPYC, AMD EPYC 9755, Intel Xeon, Intel Xeon 6975P-C, Intel Xeon Platinum 8375C).", "r²SCAN+rVV10 relaxation of a molecule in the DFT code, with the learned potential PET-MAD choosing the steps (5 atoms): 13 s on 8 vCPUs (AMD EPYC).", "r²SCAN+rVV10 single point of a molecule in the DFT code, with a search for lower electronic states (5 atoms): 16 s on 8 vCPUs (AMD EPYC).", "r²SCAN+rVV10 search for saddles and their ends in the DFT code, with the learned potential PET-MAD choosing the steps, 2 runs (77 atoms): 7,405 to 16,565 s each on 16 vCPUs (Intel Xeon).", "rev-vdW-DF2 single point, with a search for lower electronic states, 2 runs (72 to 77 atoms): 105 to 232 s each on 16 vCPUs (AMD EPYC, AMD EPYC 9755).", "RPBE single point, with a search for lower electronic states, 2 runs (72 to 77 atoms): 83 to 154 s each on 16 vCPUs (AMD EPYC, Intel Xeon 6975P-C).", "HSE06-D3(BJ) single point, with a search for lower electronic states (77 atoms): 21 s on one H100.", "rev-vdW-DF2 single point of a molecule in the DFT code, with a search for lower electronic states (5 atoms): 15 s on 8 vCPUs (AMD EPYC).", "RPBE single point of a molecule in the DFT code, with a search for lower electronic states (5 atoms): 16 s on 8 vCPUs (Intel Xeon).", "HSE06-D3(BJ) single point of a molecule in the DFT code, with a search for lower electronic states (5 atoms): 32 s on 8 vCPUs (Intel Xeon).", "HSE06-D3(BJ) single point, with a search for lower electronic states (72 atoms): 25 s on one H200.", "rev-vdW-DF2 single points on 3 structures in the DFT code, with a search for lower electronic states (77 atoms): 521 s on 16 vCPUs (Intel Xeon).", "RPBE single points on 3 structures in the DFT code, with a search for lower electronic states (77 atoms): 390 s on 16 vCPUs (AMD EPYC).", "HSE06-D3(BJ) single points on 3 structures in the DFT code, with a search for lower electronic states (77 atoms): 3,026 s on 32 vCPUs (Intel Xeon).", "r²SCAN+rVV10 force constants by finite differences in the DFT code, 4 runs (72 to 77 atoms): 736 to 6,795 s each on 16 vCPUs (AMD EPYC 9755, Intel Xeon 6975P-C).", "r²SCAN+rVV10 force constants by finite differences in the DFT code (5 atoms): 65 s on 8 vCPUs (AMD EPYC)."]}